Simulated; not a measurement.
{"formula": "Cs2NaInF6", "space_group": "Fm-3m", "property": "band gap", "method": {"name": "HSE06, without phonons or spin–orbit coupling, but for the values that name the coupling", "program": "dft"}, "notes": ["HSE06's band edges were sought on its k-mesh, at points where the ground state's bands lie at or near their edges, and where its own levels pointed to a narrower gap. So a place that symmetry doesn't fix is usually taken from those bands, and is only rough.", "Coordinates of k are in the reciprocal axes of the conventional cell."], "structure": {"cell": {"a": 8.885}, "sites": [["Cs", "8c", 0.25, 0.25, 0.25], ["Na", "4a", 0, 0, 0], ["In", "4b", 0.5, 0.5, 0.5], ["F", "24e", 0.2644, 0, 0]], "relaxed_in": "r²SCAN", "starting_structure": "a measured one from the Crystallography Open Database"}, "values": {"band_gap_eV": 7.82, "gap_type": "indirect", "valence_top_at": "near k = (0.48, 0.48, 0.1)", "conduction_bottom_at": "Γ", "least_direct_gap_eV": 7.87, "least_direct_gap_at": "Γ", "band_gap_with_spin_orbit_eV": 7.79}, "ground_state": {"method": "r²SCAN", "program": "dft", "energy_above_hull_meV_per_atom": 0, "band_gap_eV": 6.51, "magnetic_order": "none"}, "notes_on_the_results": {"notes": ["The gap with spin–orbit coupling is HSE06's, less the 0.03 eV that the coupling takes from the gap in r²SCAN on this structure."], "on_the_method": {"known_error": "In our tests on 19 halides to which it gave over 6 eV, HSE06 was 2 eV narrower than the measured gap on average."}}, "run_times": {"this_property": ["HSE06 single point with band energies (10 atoms, 3×3×3 k-mesh, bands at 4 k-points): 12 s on 16 vCPUs (AMD EPYC).", "r²SCAN+SOC single point with band energies (10 atoms, 4×4×4 k-mesh, with a search for the band edges over many further k-points): 8 s on 16 vCPUs (AMD EPYC).", "Together these used 5.3 vCPU-minutes.", "Of these, the runs added for a study of the band edges with spin–orbit coupling (methods run: r²SCAN+SOC) used 2.1 vCPU-minutes.", "A calculation may also rest on runs that weren't added for it."]}}